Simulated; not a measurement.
{"formula": "Sr2YPd9", "space_group": "R-3m", "property": "relaxed structure and formation energy", "method": {"name": "r²SCAN", "program": "dft", "known_error": "On alloys and other crystals with few anions or none in our tests, it missed measured formation enthalpies by 0.05 eV per atom and volumes by 1.5% on average. Its competing phases and elements may have used any of our builds. Put on one zero, their energies agreed within 0.13 meV per atom in nine of ten, but about one magnetic run in fifty ended in another state."}, "notes": ["A learned potential took the relaxation's first steps, and DFT finished it. No distortion of lower symmetry was looked for, except any that an order of spins or orbitals brings, so the crystal may be unstable against one.", "The hull is built from a list of measured and predicted phases of these elements, in the same method. Most of those were relaxed by a learned potential and then loosely by DFT, which in a few left the potential's cell as it was.", "In our tests the cohesive energies of 22 transition metals missed by 0.4 eV per atom on average, and a compound carries its elements' errors in proportion.", "The states at the Fermi level are averaged over about 0.1 eV.", "A label such as Pd1 counts that element's sites, in the structure's order.", "Our list of phases has no other structure of this formula, so none was compared."], "structure": {"cell": {"a": 5.36, "c": 27.333}, "sites": [["Sr", "6c", 0, 0, 0.1402], ["Y", "3a", 0, 0, 0], ["Pd", "3b", 0, 0, 0.5], ["Pd", "6c", 0, 0, 0.3328], ["Pd", "18h", 0.1668, 0.8332, 0.4153]], "relaxed_in": "r²SCAN", "before_relaxation": {"source": "a guess, made by putting other elements into a known structure and scaling its cell", "space_group": "R-3m", "cell": {"a": 5.395, "c": 27.309}, "sites": [["Sr", "6c", 0, 0, 0.1401], ["Y", "3a", 0, 0, 0], ["Pd", "3b", 0, 0, 0.5], ["Pd", "6c", 0, 0, 0.3325], ["Pd", "18h", 0.1664, 0.8336, 0.414]]}}, "values": {"formation_energy_eV_per_atom": -0.583, "energy_above_hull_meV_per_atom": 71, "cohesive_energy_eV_per_atom": 4.3, "band_gap_eV": 0.0, "states_at_fermi_level_per_eV_per_atom": 0.55, "unenhanced_sommerfeld_coefficient_mJ_per_K2_per_mol_of_atoms": 1.29, "density_g_per_cm3": 8.95, "volume_Å3_per_atom": 18.89, "magnetic_order": "none", "dimensions_of_bonding": 3, "is_polar": false, "nearest_neighbours_Å": {"Pd–Pd": 2.68, "Y–Pd": 3.09, "Sr–Pd": 3.12}, "neighbours": {"Sr": "12 Pd (6 at 3.12, 3 at 3.18 and 3 at 3.41 Å), 3 Sr at 3.42 Å and 1 Y at 3.83 Å", "Y": "18 Pd (6 at 3.09 and 12 at 3.49 Å) and 2 Sr at 3.83 Å", "Pd1": "6 Pd at 2.78 Å and 6 Sr at 3.18 Å [icosahedron]", "Pd2": "9 Pd (3 at 2.71, 3 at 2.74 and 3 at 3.09 Å) and 3 Y at 3.09 Å", "Pd3": "7 Pd at 2.68 to 2.78 Å, 3 Sr (2 at 3.12 and 1 at 3.41 Å) and 2 Y at 3.49 Å [icosahedron]"}, "lowest_mixture_of_other_formulas": [{"formula": "SrPd3", "space_group": "R-3m", "share_of_atoms": 0.667, "formation_energy_eV_per_atom": -0.54, "structure_is_from": "Alexandria"}, {"formula": "YPd3", "space_group": "Pm-3m", "share_of_atoms": 0.333, "formation_energy_eV_per_atom": -0.883, "structure_is_from": "the Materials Project"}], "energy_above_that_mixture_meV_per_atom": 71}, "notes_on_the_results": {"notes": ["The formation energy is relative to fcc Sr (ferromagnetic in r²SCAN, unlike the real metal; the moments lower that metal by about 8 meV per Sr atom), hcp Y (ferromagnetic in r²SCAN, unlike the real metal; the moments lower that metal by about 40 meV per Y atom) and fcc Pd (ferromagnetic in r²SCAN, unlike the real metal; the moments lower that metal by about 10 meV per Pd atom).", "No lower state came from starting with parallel spins."]}, "run_times": {"relaxation_and_ground_state": ["The learned potential PET-MAD, first guess at the structure, which DFT may not use (12 atoms): 21 s on 4 vCPUs (AMD EPYC).", "r²SCAN single point, 5 runs (12 atoms): from 18 s (196 k-points, light settings) to 40 s (500 k-points) on 4 vCPUs (Intel Xeon), summing to 2.4 min.", "r²SCAN relaxation (12 atoms, 196 k-points, 4 steps): 4 s on 16 vCPUs (AMD EPYC).", "r²SCAN single point with band energies (12 atoms, 242 k-points, bands at 98 k-points): 21 s on 16 vCPUs (Intel Xeon).", "Together these used 18 vCPU-minutes."]}}